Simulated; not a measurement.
{"material": "amorphous Ti₀.₇Al₀.₃O₁.₃₅N₀.₃₄ on GaN", "family": "amorphous insulators on GaN and silicon carbide", "design": {"channel": "GaN", "host": "Ti", "guest": "Al", "share": 0.3, "nitrogen": 0.2}, "what": "one periodic stack of amorphous Ti₀.₇Al₀.₃O₁.₃₅N₀.₃₄ and GaN(0001), with two interfaces", "formula": "Al13Ga120Ti31H18N137O65", "method": "Quenched from the melt with the learned potential PET-MAD, and partly relaxed in r²SCAN with the channel's inner planes held. The barriers use this stack's line-up, HSE06 edges for the channel, and dielectric-dependent PBE0 edges for the vibrating glass. The channel is two mirrored halves, whose backs are capped with hydrogen and face each other across a gap.", "check_against_measurements": {"summary": "Barriers for holes were compared with 18 photoemission values from three groups, mostly of simple oxides on GaN. A change of insulator within one group's values was 0.63 eV off, against 1.03 eV for predicting no change, but among the metal oxides alone it was hardly better than predicting no change. Barriers for electrons failed the same check (1.6 eV off, no better than no change), and oxynitrides, the interface's own dipole and the other properties are unchecked.", "properties": {"barrier for holes": {"bar": "missed, with an error in a change of 0.63 eV, where 0.5 was allowed and predicting no change gives 1.03", "least_change_taken_as_resolved": "0.65 eV"}}, "failed": {"barrier for electrons": "an error in a change of 1.63 eV, against a bar of 0.50 and 1.60 for predicting no change"}}, "known_limit": "Against 12 measured cases on GaN and SiC, ten of this method's conduction edges were within about 0.8 eV, as often high as low. MgO's was about 3 eV too low, and that of an oxide of Al and Ti 1.5 eV too high. So a change in the barrier for electrons between insulators was no better than predicting none.", "caveats": ["By our own rule, a cell is partly crystallised if its cations' strongest Bragg peak is over half a perfect crystal's. Glassy ones have 0.15 to 0.4 of it, and some lie between.", "The hybrid's gaps of these glasses can miss those of real films by about 2 eV either way. Silica's is 9.9 eV against a measured 8.9 (Afanas'ev and Stesmans, 2000), and MgO's barriers on GaN are 2.3 eV for holes and 0.1 for electrons, against a measured 1.2 and 2.8 (Supardan and colleagues, 2019)."], "why_null": "On GaN, this method put the conduction edge about 3 eV too low for MgO, and 1.5 eV too high for an oxide of Al and Ti, so it gives no barrier for electrons for insulators like those.", "against_photoemission": "This very pair wasn't compared. In the check's TiO₂ on GaN, the insulator's conduction edge over the channel's valence edge is 0.53 eV above one group's measured value, and the barrier for holes is 0.34 eV above one group's measured value. Nitrogen moves the valence edge, and this design may miss by another amount.", "quench_ps": 14.1, "partly_crystallised": false, "strongest_bragg_peak_of_the_cations": 0.329, "barriers_ev": {"electrons": null, "holes": 0.19}, "r2scan_gap_at_one_k_point_ev": 2.426, "largest_force_left_ev_angstrom": 0.041, "structure_from_learned_potential": {"lattice_angstrom": [[9.567, 5.524, 0.0], [-9.567, 5.524, 0.0], [0.0, 0.0, 45.912]], "sites_fractional": [["Ga", 0.9996, 0.5006, 0.609], ["Ga", 0.1667, 0.8357, 0.609], ["Ga", 0.0081, 0.0104, 0.61], ["Ga", 0.1722, 0.3384, 0.6101], ["Ga", 0.3359, 0.6726, 0.6104], ["Ga", 0.3356, 0.1685, 0.6136], ["Ga", 0.5017, 0.5074, 0.6132], ["Ga", 0.6729, 0.8359, 0.6106], ["Ga", 0.503, 0.0047, 0.6112], ["Ga", 0.67, 0.3368, 0.6106], ["Ga", 0.8329, 0.666, 0.6116], ["Ga", 0.8354, 0.1692, 0.6123], ["N", 0.1686, 0.6695, 0.5963], ["N", 0.3361, 0.0029, 0.5973], ["N", 0.1747, 0.1725, 0.596], ["N", 0.3387, 0.5083, 0.5967], ["N", 0.5055, 0.8382, 0.5981], ["N", 0.5009, 0.3383, 0.5995], ["N", 0.6684, 0.6679, 0.5972], ["N", 0.8365, 0.0036, 0.5968], ["N", 0.6684, 0.1691, 0.5969], ["N", 0.8338, 0.5031, 0.5959], ["N", 0.9983, 0.8357, 0.5979], ["N", 0.0019, 0.3339, 0.5973], ["Ga", 0.1672, 0.6668, 0.554], ["Ga", 0.3342, 0.0012, 0.5547], ["Ga", 0.168, 0.1673, 0.5543], ["Ga", 0.3345, 0.501, 0.5545], ["Ga", 0.5009, 0.8341, 0.5549], ["Ga", 0.4993, 0.3338, 0.5557], ["Ga", 0.6664, 0.6662, 0.5548], ["Ga", 0.8336, 0.0008, 0.5546], ["Ga", 0.6671, 0.1669, 0.5546], ["Ga", 0.8328, 0.5004, 0.554], ["Ga", 0.9989, 0.8333, 0.5547], ["Ga", 0.9999, 0.3327, 0.5546], ["N", 0.0, 0.5, 0.5406], ["N", 0.1667, 0.8333, 0.5406], ["N", 0.0, 0.0, 0.5406], ["N", 0.1667, 0.3333, 0.5406], ["N", 0.3333, 0.6667, 0.5406], ["N", 0.3333, 0.1667, 0.5406], ["N", 0.5, 0.5, 0.5406], ["N", 0.6667, 0.8333, 0.5406], ["N", 0.5, 0.0, 0.5406], ["N", 0.6667, 0.3333, 0.5406], ["N", 0.8333, 0.6667, 0.5406], ["N", 0.8333, 0.1667, 0.5406], ["Ga", 0.0, 0.5, 0.498], ["Ga", 0.1667, 0.8333, 0.498], ["Ga", 0.0, 0.0, 0.498], ["Ga", 0.1667, 0.3333, 0.498], ["Ga", 0.3333, 0.6667, 0.498], ["Ga", 0.3333, 0.1667, 0.498], ["Ga", 0.5, 0.5, 0.498], ["Ga", 0.6667, 0.8333, 0.498], ["Ga", 0.5, 0.0, 0.498], ["Ga", 0.6667, 0.3333, 0.498], ["Ga", 0.8333, 0.6667, 0.498], ["Ga", 0.8333, 0.1667, 0.498], ["N", 0.1667, 0.6667, 0.484], ["N", 0.3333, 1.0, 0.484], ["N", 0.1667, 0.1667, 0.484], ["N", 0.3333, 0.5, 0.484], ["N", 0.5, 0.8333, 0.484], ["N", 0.5, 0.3333, 0.484], ["N", 0.6667, 0.6667, 0.484], ["N", 0.8333, 1.0, 0.484], ["N", 0.6667, 0.1667, 0.484], ["N", 0.8333, 0.5, 0.484], ["N", 0.0, 0.8333, 0.484], ["N", 1.0, 0.3333, 0.484], ["Ga", 0.1667, 0.6667, 0.4414], ["Ga", 0.3333, 1.0, 0.4414], ["Ga", 0.1667, 0.1667, 0.4414], ["Ga", 0.3333, 0.5, 0.4414], ["Ga", 0.5, 0.8333, 0.4414], ["Ga", 0.5, 0.3333, 0.4414], ["Ga", 0.6667, 0.6667, 0.4414], ["Ga", 0.8333, 1.0, 0.4414], ["Ga", 0.6667, 0.1667, 0.4414], ["Ga", 0.8333, 0.5, 0.4414], ["Ga", 0.0, 0.8333, 0.4414], ["Ga", 1.0, 0.3333, 0.4414], ["N", 0.0, 0.5, 0.4275], ["N", 0.1667, 0.8333, 0.4275], ["N", 0.0, 0.0, 0.4275], ["N", 0.1667, 0.3333, 0.4275], ["N", 0.3333, 0.6667, 0.4275], ["N", 0.3333, 0.1667, 0.4275], ["N", 0.5, 0.5, 0.4275], ["N", 0.6667, 0.8333, 0.4275], ["N", 0.5, 0.0, 0.4275], ["N", 0.6667, 0.3333, 0.4275], ["N", 0.8333, 0.6667, 0.4275], ["N", 0.8333, 0.1667, 0.4275], ["Ga", 0.0, 0.5, 0.3848], ["Ga", 0.1667, 0.8333, 0.3848], ["Ga", 0.0, 0.0, 0.3848], ["Ga", 0.1667, 0.3333, 0.3848], ["Ga", 0.3333, 0.6667, 0.3848], ["Ga", 0.3333, 0.1667, 0.3848], ["Ga", 0.5, 0.5, 0.3848], ["Ga", 0.6667, 0.8333, 0.3848], ["Ga", 0.5, 0.0, 0.3848], ["Ga", 0.6667, 0.3333, 0.3848], ["Ga", 0.8333, 0.6667, 0.3848], ["Ga", 0.8333, 0.1667, 0.3848], ["N", 0.1667, 0.6667, 0.3709], ["N", 0.3333, 1.0, 0.3709], ["N", 0.1667, 0.1667, 0.3709], ["N", 0.3333, 0.5, 0.3709], ["N", 0.5, 0.8333, 0.3709], ["N", 0.5, 0.3333, 0.3709], ["N", 0.6667, 0.6667, 0.3709], ["N", 0.8333, 1.0, 0.3709], ["N", 0.6667, 0.1667, 0.3709], ["N", 0.8333, 0.5, 0.3709], ["N", 0.0, 0.8333, 0.3709], ["N", 1.0, 0.3333, 0.3709], ["H", 0.3333, 1.0, 0.3487], ["H", 0.1667, 0.1667, 0.3487], ["H", 0.3333, 0.5, 0.3487], ["H", 0.5, 0.8333, 0.3487], ["H", 0.6667, 0.6667, 0.3487], ["H", 0.6667, 0.1667, 0.3487], ["H", 0.8333, 0.5, 0.3487], ["H", 0.0, 0.8333, 0.3487], ["H", 1.0, 0.3333, 0.3487], ["Ga", 0.9996, 0.4972, 0.0006], ["Ga", 0.1703, 0.8352, 0.9985], ["Ga", 0.999, 0.0011, 0.0011], ["Ga", 0.1676, 0.3337, 0.9992], ["Ga", 0.334, 0.6622, 0.0011], ["Ga", 0.3325, 0.1653, 0.0022], ["Ga", 0.5004, 0.5018, 0.0003], ["Ga", 0.6696, 0.8359, 0.0013], ["Ga", 0.4998, 0.0041, 1.0], ["Ga", 0.6701, 0.3356, 0.0024], ["Ga", 0.8336, 0.6679, 0.0002], ["Ga", 0.8335, 0.1669, 0.9973], ["N", 0.1664, 0.666, 0.0139], ["N", 0.3339, 0.9995, 0.0148], ["N", 0.1664, 0.1679, 0.0148], ["N", 0.3327, 0.4967, 0.0152], ["N", 0.4997, 0.8352, 0.0126], ["N", 0.5009, 0.3344, 0.0137], ["N", 0.6672, 0.668, 0.0149], ["N", 0.8336, 0.0038, 0.0145], ["N", 0.6686, 0.1658, 0.0142], ["N", 0.8371, 0.5038, 0.0143], ["N", 0.0025, 0.8344, 0.013], ["N", 0.9989, 0.3307, 0.0136], ["Ga", 0.1664, 0.6667, 0.0563], ["Ga", 0.3333, 0.9993, 0.0569], ["Ga", 0.1664, 0.1672, 0.0568], ["Ga", 0.3329, 0.499, 0.0569], ["Ga", 0.4998, 0.8337, 0.0562], ["Ga", 0.5, 0.3338, 0.0567], ["Ga", 0.6667, 0.6667, 0.0568], ["Ga", 0.8336, 0.0013, 0.0566], ["Ga", 0.6676, 0.1659, 0.0565], ["Ga", 0.8345, 0.5011, 0.0568], ["Ga", 0.0008, 0.8334, 0.0561], ["Ga", 0.9996, 0.3323, 0.0562], ["N", 0.0, 0.5, 0.0705], ["N", 0.1667, 0.8333, 0.0705], ["N", 0.0, 0.0, 0.0705], ["N", 0.1667, 0.3333, 0.0705], ["N", 0.3333, 0.6667, 0.0705], ["N", 0.3333, 0.1667, 0.0705], ["N", 0.5, 0.5, 0.0705], ["N", 0.6667, 0.8333, 0.0705], ["N", 0.5, 0.0, 0.0705], ["N", 0.6667, 0.3333, 0.0705], ["N", 0.8333, 0.6667, 0.0705], ["N", 0.8333, 0.1667, 0.0705], ["Ga", 0.0, 0.5, 0.1131], ["Ga", 0.1667, 0.8333, 0.1131], ["Ga", 0.0, 0.0, 0.1131], ["Ga", 0.1667, 0.3333, 0.1131], ["Ga", 0.3333, 0.6667, 0.1131], ["Ga", 0.3333, 0.1667, 0.1131], ["Ga", 0.5, 0.5, 0.1131], ["Ga", 0.6667, 0.8333, 0.1131], ["Ga", 0.5, 0.0, 0.1131], ["Ga", 0.6667, 0.3333, 0.1131], ["Ga", 0.8333, 0.6667, 0.1131], ["Ga", 0.8333, 0.1667, 0.1131], ["N", 0.1667, 0.6667, 0.1271], ["N", 0.3333, 1.0, 0.1271], ["N", 0.1667, 0.1667, 0.1271], ["N", 0.3333, 0.5, 0.1271], ["N", 0.5, 0.8333, 0.1271], ["N", 0.5, 0.3333, 0.1271], ["N", 0.6667, 0.6667, 0.1271], ["N", 0.8333, 1.0, 0.1271], ["N", 0.6667, 0.1667, 0.1271], ["N", 0.8333, 0.5, 0.1271], ["N", 0.0, 0.8333, 0.1271], ["N", 1.0, 0.3333, 0.1271], ["Ga", 0.1667, 0.6667, 0.1697], ["Ga", 0.3333, 1.0, 0.1697], ["Ga", 0.1667, 0.1667, 0.1697], ["Ga", 0.3333, 0.5, 0.1697], ["Ga", 0.5, 0.8333, 0.1697], ["Ga", 0.5, 0.3333, 0.1697], ["Ga", 0.6667, 0.6667, 0.1697], ["Ga", 0.8333, 1.0, 0.1697], ["Ga", 0.6667, 0.1667, 0.1697], ["Ga", 0.8333, 0.5, 0.1697], ["Ga", 0.0, 0.8333, 0.1697], ["Ga", 1.0, 0.3333, 0.1697], ["N", 0.0, 0.5, 0.1836], ["N", 0.1667, 0.8333, 0.1836], ["N", 0.0, 0.0, 0.1836], ["N", 0.1667, 0.3333, 0.1836], ["N", 0.3333, 0.6667, 0.1836], ["N", 0.3333, 0.1667, 0.1836], ["N", 0.5, 0.5, 0.1836], ["N", 0.6667, 0.8333, 0.1836], ["N", 0.5, 0.0, 0.1836], ["N", 0.6667, 0.3333, 0.1836], ["N", 0.8333, 0.6667, 0.1836], ["N", 0.8333, 0.1667, 0.1836], ["Ga", 0.0, 0.5, 0.2263], ["Ga", 0.1667, 0.8333, 0.2263], ["Ga", 0.0, 0.0, 0.2263], ["Ga", 0.1667, 0.3333, 0.2263], ["Ga", 0.3333, 0.6667, 0.2263], ["Ga", 0.3333, 0.1667, 0.2263], ["Ga", 0.5, 0.5, 0.2263], ["Ga", 0.6667, 0.8333, 0.2263], ["Ga", 0.5, 0.0, 0.2263], ["Ga", 0.6667, 0.3333, 0.2263], ["Ga", 0.8333, 0.6667, 0.2263], ["Ga", 0.8333, 0.1667, 0.2263], ["N", 0.1667, 0.6667, 0.2402], ["N", 0.3333, 1.0, 0.2402], ["N", 0.1667, 0.1667, 0.2402], ["N", 0.3333, 0.5, 0.2402], ["N", 0.5, 0.8333, 0.2402], ["N", 0.5, 0.3333, 0.2402], ["N", 0.6667, 0.6667, 0.2402], ["N", 0.8333, 1.0, 0.2402], ["N", 0.6667, 0.1667, 0.2402], ["N", 0.8333, 0.5, 0.2402], ["N", 0.0, 0.8333, 0.2402], ["N", 1.0, 0.3333, 0.2402], ["H", 0.3333, 1.0, 0.2624], ["H", 0.1667, 0.1667, 0.2624], ["H", 0.3333, 0.5, 0.2624], ["H", 0.5, 0.8333, 0.2624], ["H", 0.6667, 0.6667, 0.2624], ["H", 0.6667, 0.1667, 0.2624], ["H", 0.8333, 0.5, 0.2624], ["H", 0.0, 0.8333, 0.2624], ["H", 1.0, 0.3333, 0.2624], ["Ti", 0.7084, 0.055, 0.7385], ["O", 0.6171, 0.9634, 0.8136], ["Ti", 0.829, 0.9913, 0.935], ["N", 0.0992, 0.4967, 0.8056], ["O", 0.5007, 0.3561, 0.7485], ["O", 0.153, 0.0197, 0.7], ["Ti", 0.9305, 0.4742, 0.8212], ["Ti", 0.4582, 0.5397, 0.8202], ["O", 0.7853, 0.3479, 0.6986], ["O", 0.6972, 0.847, 0.9612], ["O", 0.8065, 0.6615, 0.9604], ["N", 0.3127, 0.1383, 0.6548], ["O", 0.5563, 0.8254, 0.8687], ["N", 0.1874, 0.6297, 0.9097], ["O", 0.4795, 0.5405, 0.8591], ["Ti", 0.5524, 0.3706, 0.8883], ["O", 0.954, 0.4583, 0.8589], ["O", 0.6845, 0.4127, 0.8613], ["Ti", 0.1992, 0.942, 0.7793], ["O", 0.0182, 0.1839, 0.8021], ["O", 0.7499, 0.8186, 0.9115], ["Ti", 0.143, 0.673, 0.7336], ["O", 0.494, 0.5838, 0.7478], ["O", 0.3306, 0.6875, 0.6516], ["O", 0.9017, 0.9004, 0.8101], ["O", 0.2477, 0.6388, 0.8566], ["O", 0.0083, 0.0926, 0.9133], ["Al", 0.8513, 0.9996, 0.6652], ["Ti", 0.6715, 0.995, 0.8504], ["Ti", 0.3195, 0.9794, 0.9354], ["O", 0.1134, 0.1518, 0.8615], ["Al", 0.0204, 0.065, 0.8276], ["O", 0.6607, 0.1939, 0.753], ["O", 0.7983, 0.6324, 0.6524], ["Ti", 0.3499, 0.4954, 0.9377], ["Ti", 0.4629, 0.8627, 0.6817], ["O", 0.7484, 0.731, 0.8518], ["N", 0.2194, 0.3588, 0.6498], ["Ti", 0.9963, 0.013, 0.7193], ["O", 0.3034, 0.3151, 0.9121], ["O", 0.6971, 0.3361, 0.963], ["O", 0.6959, 0.334, 0.6504], ["Al", 0.0075, 0.3334, 0.9428], ["Ti", 0.3614, 0.3995, 0.7394], ["O", 0.8831, 0.2328, 0.7341], ["N", 0.812, 0.1387, 0.6534], ["O", 0.2943, 0.6752, 0.7478], ["O", 0.4155, 0.6775, 0.8067], ["O", 0.0184, 0.0556, 0.6493], ["O", 0.7719, 0.4783, 0.7509], ["N", 0.3001, 0.8378, 0.6976], ["Al", 0.097, 0.5132, 0.8807], ["O", 0.5839, 0.2516, 0.9114], ["O", 0.1585, 0.8264, 0.6497], ["N", 0.3194, 0.3697, 0.7006], ["O", 0.7834, 0.7248, 0.7692], ["Ti", 0.6791, 0.5676, 0.7448], ["N", 0.8328, 0.1727, 0.954], ["Al", 0.3322, 0.2173, 0.8237], ["O", 0.3071, 0.835, 0.8029], ["Ti", 0.9528, 0.1623, 0.8842], ["Ti", 0.5097, 0.2098, 0.7662], ["O", 0.5036, 0.0486, 0.9592], ["O", 0.4824, 0.2219, 0.8064], ["O", 0.6168, 0.5513, 0.8061], ["N", 0.4979, 0.5266, 0.9595], ["O", 0.0136, 0.4807, 0.7395], ["Ti", 0.6137, 0.2592, 0.838], ["O", 0.8364, 0.9882, 0.7467], ["Ti", 0.1473, 0.6536, 0.6708], ["O", 0.1772, 0.5202, 0.6948], ["O", 0.3851, 0.9058, 0.9077], ["N", 0.6324, 0.021, 0.7021], ["N", 0.9926, 0.5217, 0.6494], ["O", 0.2241, 0.0508, 0.9115], ["N", 0.4111, 0.2398, 0.861], ["N", 0.1995, 0.827, 0.9579], ["O", 0.0266, 0.3451, 0.9018], ["N", 0.1662, 0.3276, 0.9568], ["O", 0.6955, 0.6087, 0.7063], ["Ti", 0.795, 0.6958, 0.8153], ["O", 0.9948, 0.0224, 0.9611], ["Al", 0.2491, 0.6624, 0.818], ["Ti", 0.1974, 0.2054, 0.6725], ["O", 0.2984, 0.1327, 0.9624], ["Al", 0.6812, 0.6788, 0.6716], ["Al", 0.8222, 0.3595, 0.7372], ["O", 0.5137, 0.5591, 0.6536], ["Ti", 0.3344, 0.5072, 0.674], ["N", 0.1818, 0.3562, 0.7525], ["Al", 0.4729, 0.8529, 0.7926], ["Ti", 0.3584, 0.7396, 0.8921], ["Ti", 0.6894, 0.1723, 0.6724], ["Al", 0.257, 0.1793, 0.8843], ["O", 0.0121, 0.6404, 0.6973], ["O", 0.0397, 0.1807, 0.7016], ["O", 0.1827, 0.0538, 0.8133], ["O", 0.8607, 0.8998, 0.6953], ["Ti", 0.0746, 0.3564, 0.7219], ["O", 0.7802, 0.0707, 0.9015], ["O", 0.0205, 0.4902, 0.9594], ["Ti", 0.172, 0.1608, 0.9414], ["N", 0.3106, 0.3653, 0.8101], ["O", 0.7609, 0.3193, 0.8128], ["O", 0.9161, 0.6351, 0.8173], ["Ti", 0.6203, 0.6959, 0.8798], ["Al", 0.1715, 0.6531, 0.9475], ["Ti", 0.8477, 0.5041, 0.6724], ["O", 0.7084, 0.8362, 0.6511], ["O", 0.505, 0.0122, 0.6527], ["Ti", 0.6592, 0.1958, 0.9408], ["O", 0.6272, 0.5532, 0.9058], ["N", 0.3493, 0.0537, 0.7588], ["Ti", 0.2536, 0.9709, 0.6761], ["O", 0.6199, 0.123, 0.8582], ["O", 0.8666, 0.0668, 0.8488], ["O", 0.4859, 0.7183, 0.6988], ["O", 0.444, 0.644, 0.91], ["O", 0.5532, 0.8793, 0.7574], ["Al", 0.4623, 0.7192, 0.7371], ["Ti", 0.6741, 0.668, 0.9408], ["Ti", 0.1457, 0.3561, 0.7937], ["O", 0.1093, 0.7689, 0.7595], ["O", 0.3087, 0.6269, 0.9615], ["O", 0.0558, 0.973, 0.7567], ["Al", 0.8886, 0.9075, 0.7724]]}, "structure_after_r2scan": {"lattice_angstrom": [[9.567, 5.524, 0.0], [-9.567, 5.524, 0.0], [0.0, 0.0, 45.912]], "sites_fractional": [["Ga", 0.998, 0.4986, 0.6093], ["Ga", 0.1653, 0.8325, 0.6092], ["Ga", 0.0051, 0.0072, 0.6098], ["Ga", 0.1718, 0.3358, 0.6102], ["Ga", 0.3343, 0.6694, 0.6105], ["Ga", 0.3337, 0.1655, 0.6135], ["Ga", 0.5021, 0.5067, 0.614], ["Ga", 0.6704, 0.8335, 0.6103], ["Ga", 0.5011, 0.0023, 0.6114], ["Ga", 0.6684, 0.3344, 0.6109], ["Ga", 0.8314, 0.664, 0.612], ["Ga", 0.8339, 0.1667, 0.6122], ["N", 0.1673, 0.6667, 0.5963], ["N", 0.3343, 0.0, 0.5972], ["N", 0.1726, 0.1694, 0.5961], ["N", 0.3386, 0.506, 0.597], ["N", 0.5031, 0.836, 0.598], ["N", 0.4997, 0.3366, 0.5997], ["N", 0.6677, 0.6662, 0.5972], ["N", 0.8347, 0.0015, 0.5966], ["N", 0.667, 0.1671, 0.597], ["N", 0.8322, 0.5011, 0.5962], ["N", 0.9975, 0.8335, 0.598], ["N", 0.0013, 0.3321, 0.5974], ["Ga", 0.167, 0.6665, 0.5541], ["Ga", 0.334, 0.0009, 0.5548], ["Ga", 0.168, 0.1671, 0.5543], ["Ga", 0.3348, 0.501, 0.5547], ["Ga", 0.5006, 0.834, 0.5549], ["Ga", 0.4994, 0.3341, 0.5559], ["Ga", 0.6665, 0.6659, 0.5549], ["Ga", 0.8335, 0.0005, 0.5545], ["Ga", 0.6669, 0.1667, 0.5548], ["Ga", 0.8328, 0.5003, 0.5542], ["Ga", 0.9987, 0.833, 0.5548], ["Ga", 1.0, 0.3325, 0.5547], ["N", 0.0, 0.5, 0.5406], ["N", 0.1667, 0.8333, 0.5406], ["N", 0.0, 0.0, 0.5406], ["N", 0.1667, 0.3333, 0.5406], ["N", 0.3333, 0.6667, 0.5406], ["N", 0.3333, 0.1667, 0.5406], ["N", 0.5, 0.5, 0.5406], ["N", 0.6667, 0.8333, 0.5406], ["N", 0.5, 0.0, 0.5406], ["N", 0.6667, 0.3333, 0.5406], ["N", 0.8333, 0.6667, 0.5406], ["N", 0.8333, 0.1667, 0.5406], ["Ga", 0.0, 0.5, 0.498], ["Ga", 0.1667, 0.8333, 0.498], ["Ga", 0.0, 0.0, 0.498], ["Ga", 0.1667, 0.3333, 0.498], ["Ga", 0.3333, 0.6667, 0.498], ["Ga", 0.3333, 0.1667, 0.498], ["Ga", 0.5, 0.5, 0.498], ["Ga", 0.6667, 0.8333, 0.498], ["Ga", 0.5, 0.0, 0.498], ["Ga", 0.6667, 0.3333, 0.498], ["Ga", 0.8333, 0.6667, 0.498], ["Ga", 0.8333, 0.1667, 0.498], ["N", 0.1667, 0.6667, 0.484], ["N", 0.3333, 1.0, 0.484], ["N", 0.1667, 0.1667, 0.484], ["N", 0.3333, 0.5, 0.484], ["N", 0.5, 0.8333, 0.484], ["N", 0.5, 0.3333, 0.484], ["N", 0.6667, 0.6667, 0.484], ["N", 0.8333, 1.0, 0.484], ["N", 0.6667, 0.1667, 0.484], ["N", 0.8333, 0.5, 0.484], ["N", 0.0, 0.8333, 0.484], ["N", 1.0, 0.3333, 0.484], ["Ga", 0.1667, 0.6667, 0.4414], ["Ga", 0.3333, 1.0, 0.4414], ["Ga", 0.1667, 0.1667, 0.4414], ["Ga", 0.3333, 0.5, 0.4414], ["Ga", 0.5, 0.8333, 0.4414], ["Ga", 0.5, 0.3333, 0.4414], ["Ga", 0.6667, 0.6667, 0.4414], ["Ga", 0.8333, 1.0, 0.4414], ["Ga", 0.6667, 0.1667, 0.4414], ["Ga", 0.8333, 0.5, 0.4414], ["Ga", 0.0, 0.8333, 0.4414], ["Ga", 1.0, 0.3333, 0.4414], ["N", 0.0, 0.5, 0.4275], ["N", 0.1667, 0.8333, 0.4275], ["N", 0.0, 0.0, 0.4275], ["N", 0.1667, 0.3333, 0.4275], ["N", 0.3333, 0.6667, 0.4275], ["N", 0.3333, 0.1667, 0.4275], ["N", 0.5, 0.5, 0.4275], ["N", 0.6667, 0.8333, 0.4275], ["N", 0.5, 0.0, 0.4275], ["N", 0.6667, 0.3333, 0.4275], ["N", 0.8333, 0.6667, 0.4275], ["N", 0.8333, 0.1667, 0.4275], ["Ga", 0.0, 0.5, 0.3848], ["Ga", 0.1667, 0.8333, 0.3848], ["Ga", 0.0, 0.0, 0.3848], ["Ga", 0.1667, 0.3333, 0.3848], ["Ga", 0.3333, 0.6667, 0.3848], ["Ga", 0.3333, 0.1667, 0.3848], ["Ga", 0.5, 0.5, 0.3848], ["Ga", 0.6667, 0.8333, 0.3848], ["Ga", 0.5, 0.0, 0.3848], ["Ga", 0.6667, 0.3333, 0.3848], ["Ga", 0.8333, 0.6667, 0.3848], ["Ga", 0.8333, 0.1667, 0.3848], ["N", 0.1667, 0.6667, 0.3709], ["N", 0.3333, 1.0, 0.3709], ["N", 0.1667, 0.1667, 0.3709], ["N", 0.3333, 0.5, 0.3709], ["N", 0.5, 0.8333, 0.3709], ["N", 0.5, 0.3333, 0.3709], ["N", 0.6667, 0.6667, 0.3709], ["N", 0.8333, 1.0, 0.3709], ["N", 0.6667, 0.1667, 0.3709], ["N", 0.8333, 0.5, 0.3709], ["N", 0.0, 0.8333, 0.3709], ["N", 1.0, 0.3333, 0.3709], ["H", 0.3333, 1.0, 0.3487], ["H", 0.1667, 0.1667, 0.3487], ["H", 0.3333, 0.5, 0.3487], ["H", 0.5, 0.8333, 0.3487], ["H", 0.6667, 0.6667, 0.3487], ["H", 0.6667, 0.1667, 0.3487], ["H", 0.8333, 0.5, 0.3487], ["H", 0.0, 0.8333, 0.3487], ["H", 1.0, 0.3333, 0.3487], ["Ga", 0.9977, 0.4947, 0.0002], ["Ga", 0.1682, 0.8329, 0.9982], ["Ga", 0.9971, 0.9993, 0.001], ["Ga", 0.1659, 0.3315, 0.9987], ["Ga", 0.3317, 0.6601, 0.0005], ["Ga", 0.3304, 0.163, 0.0019], ["Ga", 0.4987, 0.5001, 1.0], ["Ga", 0.6681, 0.8338, 0.0009], ["Ga", 0.498, 0.0025, 0.9997], ["Ga", 0.6683, 0.3337, 0.002], ["Ga", 0.8318, 0.666, 0.0001], ["Ga", 0.8311, 0.1644, 0.9969], ["N", 0.1646, 0.6638, 0.0136], ["N", 0.3322, 0.9976, 0.0146], ["N", 0.165, 0.1661, 0.0146], ["N", 0.3311, 0.4952, 0.0148], ["N", 0.4981, 0.8333, 0.0123], ["N", 0.4992, 0.3323, 0.0135], ["N", 0.6657, 0.6662, 0.0147], ["N", 0.8319, 0.0018, 0.0143], ["N", 0.6669, 0.1643, 0.014], ["N", 0.8354, 0.5016, 0.0141], ["N", 0.0008, 0.8328, 0.013], ["N", 0.9974, 0.3287, 0.0134], ["Ga", 0.1662, 0.6665, 0.0561], ["Ga", 0.333, 0.9991, 0.0567], ["Ga", 0.1662, 0.1673, 0.0567], ["Ga", 0.3326, 0.4988, 0.0567], ["Ga", 0.4996, 0.8335, 0.056], ["Ga", 0.4998, 0.3336, 0.0565], ["Ga", 0.6665, 0.6666, 0.0567], ["Ga", 0.8333, 0.0012, 0.0565], ["Ga", 0.6674, 0.1657, 0.0564], ["Ga", 0.8344, 0.5009, 0.0567], ["Ga", 0.0006, 0.8333, 0.056], ["Ga", 0.9995, 0.3321, 0.0559], ["N", 0.0, 0.5, 0.0705], ["N", 0.1667, 0.8333, 0.0705], ["N", 0.0, 0.0, 0.0705], ["N", 0.1667, 0.3333, 0.0705], ["N", 0.3333, 0.6667, 0.0705], ["N", 0.3333, 0.1667, 0.0705], ["N", 0.5, 0.5, 0.0705], ["N", 0.6667, 0.8333, 0.0705], ["N", 0.5, 0.0, 0.0705], ["N", 0.6667, 0.3333, 0.0705], ["N", 0.8333, 0.6667, 0.0705], ["N", 0.8333, 0.1667, 0.0705], ["Ga", 0.0, 0.5, 0.1131], ["Ga", 0.1667, 0.8333, 0.1131], ["Ga", 0.0, 0.0, 0.1131], ["Ga", 0.1667, 0.3333, 0.1131], ["Ga", 0.3333, 0.6667, 0.1131], ["Ga", 0.3333, 0.1667, 0.1131], ["Ga", 0.5, 0.5, 0.1131], ["Ga", 0.6667, 0.8333, 0.1131], ["Ga", 0.5, 0.0, 0.1131], ["Ga", 0.6667, 0.3333, 0.1131], ["Ga", 0.8333, 0.6667, 0.1131], ["Ga", 0.8333, 0.1667, 0.1131], ["N", 0.1667, 0.6667, 0.1271], ["N", 0.3333, 1.0, 0.1271], ["N", 0.1667, 0.1667, 0.1271], ["N", 0.3333, 0.5, 0.1271], ["N", 0.5, 0.8333, 0.1271], ["N", 0.5, 0.3333, 0.1271], ["N", 0.6667, 0.6667, 0.1271], ["N", 0.8333, 1.0, 0.1271], ["N", 0.6667, 0.1667, 0.1271], ["N", 0.8333, 0.5, 0.1271], ["N", 0.0, 0.8333, 0.1271], ["N", 1.0, 0.3333, 0.1271], ["Ga", 0.1667, 0.6667, 0.1697], ["Ga", 0.3333, 1.0, 0.1697], ["Ga", 0.1667, 0.1667, 0.1697], ["Ga", 0.3333, 0.5, 0.1697], ["Ga", 0.5, 0.8333, 0.1697], ["Ga", 0.5, 0.3333, 0.1697], ["Ga", 0.6667, 0.6667, 0.1697], ["Ga", 0.8333, 1.0, 0.1697], ["Ga", 0.6667, 0.1667, 0.1697], ["Ga", 0.8333, 0.5, 0.1697], ["Ga", 0.0, 0.8333, 0.1697], ["Ga", 1.0, 0.3333, 0.1697], ["N", 0.0, 0.5, 0.1836], ["N", 0.1667, 0.8333, 0.1836], ["N", 0.0, 0.0, 0.1836], ["N", 0.1667, 0.3333, 0.1836], ["N", 0.3333, 0.6667, 0.1836], ["N", 0.3333, 0.1667, 0.1836], ["N", 0.5, 0.5, 0.1836], ["N", 0.6667, 0.8333, 0.1836], ["N", 0.5, 0.0, 0.1836], ["N", 0.6667, 0.3333, 0.1836], ["N", 0.8333, 0.6667, 0.1836], ["N", 0.8333, 0.1667, 0.1836], ["Ga", 0.0, 0.5, 0.2263], ["Ga", 0.1667, 0.8333, 0.2263], ["Ga", 0.0, 0.0, 0.2263], ["Ga", 0.1667, 0.3333, 0.2263], ["Ga", 0.3333, 0.6667, 0.2263], ["Ga", 0.3333, 0.1667, 0.2263], ["Ga", 0.5, 0.5, 0.2263], ["Ga", 0.6667, 0.8333, 0.2263], ["Ga", 0.5, 0.0, 0.2263], ["Ga", 0.6667, 0.3333, 0.2263], ["Ga", 0.8333, 0.6667, 0.2263], ["Ga", 0.8333, 0.1667, 0.2263], ["N", 0.1667, 0.6667, 0.2402], ["N", 0.3333, 1.0, 0.2402], ["N", 0.1667, 0.1667, 0.2402], ["N", 0.3333, 0.5, 0.2402], ["N", 0.5, 0.8333, 0.2402], ["N", 0.5, 0.3333, 0.2402], ["N", 0.6667, 0.6667, 0.2402], ["N", 0.8333, 1.0, 0.2402], ["N", 0.6667, 0.1667, 0.2402], ["N", 0.8333, 0.5, 0.2402], ["N", 0.0, 0.8333, 0.2402], ["N", 1.0, 0.3333, 0.2402], ["H", 0.3333, 1.0, 0.2624], ["H", 0.1667, 0.1667, 0.2624], ["H", 0.3333, 0.5, 0.2624], ["H", 0.5, 0.8333, 0.2624], ["H", 0.6667, 0.6667, 0.2624], ["H", 0.6667, 0.1667, 0.2624], ["H", 0.8333, 0.5, 0.2624], ["H", 0.0, 0.8333, 0.2624], ["H", 1.0, 0.3333, 0.2624], ["Ti", 0.7012, 0.0385, 0.738], ["O", 0.6052, 0.9516, 0.8129], ["Ti", 0.8256, 0.9879, 0.9347], ["N", 0.0889, 0.4803, 0.8059], ["O", 0.4906, 0.3364, 0.7485], ["O", 0.1438, 0.998, 0.6988], ["Ti", 0.9199, 0.4615, 0.8213], ["Ti", 0.45, 0.5258, 0.8211], ["O", 0.7807, 0.3382, 0.6987], ["O", 0.694, 0.8429, 0.9608], ["O", 0.8058, 0.6589, 0.9603], ["N", 0.3055, 0.1282, 0.6543], ["O", 0.5496, 0.8147, 0.868], ["N", 0.1792, 0.6227, 0.9091], ["O", 0.476, 0.523, 0.86], ["Ti", 0.5392, 0.3646, 0.8875], ["O", 0.9443, 0.4506, 0.8591], ["O", 0.6735, 0.4025, 0.8617], ["Ti", 0.1934, 0.9222, 0.7798], ["O", 0.0093, 0.1696, 0.8012], ["O", 0.7448, 0.813, 0.9109], ["Ti", 0.1329, 0.6544, 0.7342], ["O", 0.486, 0.5673, 0.7472], ["O", 0.3272, 0.6778, 0.6516], ["O", 0.8928, 0.8872, 0.8091], ["O", 0.2397, 0.6258, 0.8567], ["O", 0.0033, 0.0866, 0.9128], ["Al", 0.8449, 0.9941, 0.6654], ["Ti", 0.6623, 0.984, 0.8495], ["Ti", 0.3163, 0.9744, 0.9352], ["O", 0.105, 0.1395, 0.8607], ["Al", 0.0109, 0.0512, 0.8269], ["O", 0.6545, 0.178, 0.7528], ["O", 0.7993, 0.6313, 0.6527], ["Ti", 0.3456, 0.4891, 0.9372], ["Ti", 0.4611, 0.8512, 0.6808], ["O", 0.7404, 0.7207, 0.8511], ["N", 0.2174, 0.3498, 0.6499], ["Ti", 0.9859, 0.9863, 0.7179], ["O", 0.3003, 0.3095, 0.9111], ["O", 0.692, 0.3323, 0.9626], ["O", 0.6917, 0.3287, 0.6506], ["Al", 0.0028, 0.328, 0.9421], ["Ti", 0.3537, 0.3831, 0.7395], ["O", 0.8756, 0.2156, 0.7333], ["N", 0.8108, 0.1366, 0.6533], ["O", 0.2867, 0.6592, 0.7477], ["O", 0.4065, 0.6629, 0.8068], ["O", 0.0114, 0.0481, 0.6491], ["O", 0.763, 0.4598, 0.7514], ["N", 0.3008, 0.8277, 0.6971], ["Al", 0.0891, 0.5038, 0.8804], ["O", 0.569, 0.2433, 0.9116], ["O", 0.1568, 0.816, 0.6497], ["N", 0.3121, 0.3541, 0.7005], ["O", 0.7739, 0.7083, 0.769], ["Ti", 0.6706, 0.5492, 0.7448], ["N", 0.8291, 0.1678, 0.9537], ["Al", 0.3226, 0.2014, 0.823], ["O", 0.2962, 0.8185, 0.8025], ["Ti", 0.9455, 0.1535, 0.8833], ["Ti", 0.5032, 0.1924, 0.7664], ["O", 0.4997, 0.0445, 0.9589], ["O", 0.4729, 0.2054, 0.8062], ["O", 0.6065, 0.5361, 0.8064], ["N", 0.4952, 0.5234, 0.9592], ["O", 0.0054, 0.4623, 0.7396], ["Ti", 0.6023, 0.2472, 0.8386], ["O", 0.8265, 0.9667, 0.7447], ["Ti", 0.1436, 0.6402, 0.6714], ["O", 0.1724, 0.5068, 0.6947], ["O", 0.3791, 0.8977, 0.9079], ["N", 0.63, 0.0111, 0.7013], ["N", 0.9875, 0.5135, 0.6498], ["O", 0.2184, 0.0452, 0.9115], ["N", 0.403, 0.2279, 0.8603], ["N", 0.1962, 0.8226, 0.9576], ["O", 0.0211, 0.3371, 0.9013], ["N", 0.1628, 0.3228, 0.9562], ["O", 0.6917, 0.5925, 0.7066], ["Ti", 0.7857, 0.6823, 0.8145], ["O", 0.9923, 0.0188, 0.9609], ["Al", 0.2396, 0.6466, 0.8181], ["Ti", 0.1885, 0.1917, 0.6719], ["O", 0.2944, 0.1283, 0.9622], ["Al", 0.6899, 0.6857, 0.6734], ["Al", 0.8145, 0.3426, 0.7373], ["O", 0.5156, 0.5559, 0.6545], ["Ti", 0.3347, 0.4968, 0.6743], ["N", 0.1735, 0.3409, 0.752], ["Al", 0.4627, 0.837, 0.7919], ["Ti", 0.3503, 0.7309, 0.8919], ["Ti", 0.6861, 0.1666, 0.6723], ["Al", 0.249, 0.1708, 0.8837], ["O", 0.0089, 0.6291, 0.6979], ["O", 0.0285, 0.156, 0.7013], ["O", 0.1737, 0.0388, 0.8125], ["O", 0.8453, 0.8726, 0.6927], ["Ti", 0.0662, 0.339, 0.7216], ["O", 0.7755, 0.0642, 0.9009], ["O", 0.0171, 0.4851, 0.9591], ["Ti", 0.1669, 0.1531, 0.9409], ["N", 0.303, 0.3521, 0.8099], ["O", 0.7505, 0.3075, 0.8132], ["O", 0.9091, 0.6243, 0.8168], ["Ti", 0.6164, 0.6879, 0.8798], ["Al", 0.1673, 0.6482, 0.947], ["Ti", 0.8428, 0.4974, 0.6728], ["O", 0.6997, 0.8342, 0.6506], ["O", 0.5006, 0.0065, 0.6528], ["Ti", 0.6519, 0.193, 0.94], ["O", 0.6245, 0.5491, 0.906], ["N", 0.3433, 0.0331, 0.759], ["Ti", 0.2537, 0.9602, 0.6756], ["O", 0.6111, 0.1117, 0.8586], ["O", 0.8577, 0.0555, 0.8482], ["O", 0.4824, 0.7069, 0.6988], ["O", 0.4367, 0.6366, 0.9094], ["O", 0.5455, 0.8631, 0.7571], ["Al", 0.4545, 0.7036, 0.7368], ["Ti", 0.6727, 0.6649, 0.9408], ["Ti", 0.1377, 0.3416, 0.7935], ["O", 0.0978, 0.7503, 0.7599], ["O", 0.304, 0.6216, 0.961], ["O", 0.0463, 0.9549, 0.7552], ["Al", 0.8804, 0.891, 0.7713]]}, "definitions": "The barrier for holes is the channel's valence edge less the insulator's, and that for electrons is the insulator's conduction edge less the channel's. By our own rule, the glass's valence edge passes over one filled level for every 20 anions, which in oxides usually puts it 0.2 to 0.7 eV under the highest, and with nitrogen can put it further. Its conduction edge passes over up to as many empty levels that are spread over fewer than ten atoms.", "run_times": ["r²SCAN and HSE06 on the channel's crystal (4 atoms): 11 s on 16 vCPUs (Intel Xeon).", "melt, quench and vibrations of the glass with PET-MAD, 6 runs (110 atoms): 1,560 to 2,005 s each on 4 vCPUs (AMD EPYC).", "r²SCAN relaxation of the glass in the DFT code, 6 runs (110 atoms): 157 to 852 s each on 16 vCPUs (AMD EPYC).", "levels of the glass in the DFT code, once with HSE06 and twice with dielectric-dependent PBE0, 6 runs (110 atoms): 272 to 704 s each on 16 vCPUs (AMD EPYC, Intel Xeon).", "melt and quench of the insulator on the channel with PET-MAD, 10 runs (294 atoms): 1,050 to 2,943 s each on 16 vCPUs (AMD EPYC).", "r²SCAN relaxation of the stack in the DFT code, 10 runs (384 atoms): 366 to 888 s each on 16 vCPUs (AMD EPYC, Intel Xeon)."]}